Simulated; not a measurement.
{"formula": "Na3AlH6", "space_group": "Fm-3m", "property": "surface energy and band edges", "of": {"face": "(3 1 1)", "terminations": ["half a plane of H, with Na at 0.41 Å beneath it as cut", "half a plane of H, with NaH2 at 0.21 Å beneath it as cut"]}, "method": {"name": "r²SCAN on a slab", "program": "dft"}, "notes": ["The cut leaves half of one plane on each side, and a face that ends in a whole plane can have very different values.", "The cut breaks 37.8 Na–H (2.11 to 2.72 Å) and 3.1 Al–H (1.74 Å) bonds per nm², for the two new faces together.", "The slab's two sides differ, so its energy and stress are their means, and any pair of numbers is in the order of the terminations.", "The slab is bare and stoichiometric. A learned potential (PET-OMat) chose its cut and starting positions, from which r²SCAN relaxed it, with its middle held.", "The remaining notes are on the crystal's structure and ground state.", "The gap in r²SCAN is typically 20 to 30% too narrow, by our tests."], "caution": "Some of these results are doubtful; see the notes after them.", "values": {"mean_surface_energy_J_per_m2": null, "ionisation_energy_eV": null, "electron_affinity_eV": null}, "structure": {"cell": {"a": 7.686}, "sites": [["Na", "4a", 0, 0, 0], ["Na", "8c", 0.25, 0.25, 0.25], ["Al", "4b", 0.5, 0.5, 0.5], ["H", "24e", 0.2742, 0, 0]], "relaxed_in": "r²SCAN", "starting_structure": "a calculated one from the Materials Cloud three-dimensional crystals database, as copied in the data set Massive Atomic Diversity", "slab": {"atoms": 160, "thickness_A": 18.5, "surface_cell": {"a": 9.41, "b": 10.87, "gamma": 73.2}}}, "ground_state": {"method": "r²SCAN", "program": "dft", "energy_above_hull_meV_per_atom": 34, "magnetic_order": "none"}, "notes_on_the_results": {"notes": ["More than 3.5 Å below the face, neighbouring atoms move 1.5 Å against each other as the slab relaxes, so it may no longer be a piece of this crystal. So its figures are unreliable, and none is given as a value.", "The remaining notes are on the crystal's structure and ground state.", "The crystal lies 34 meV per atom above another structure of this formula, a measured one (COD 1521855) in space group P2_1/c."], "on_the_method": {"known_error": "None applies, since it gives no value."}}, "run_times": {"this_property": ["The learned potential PET-OMat, first guess at the structure, which DFT may not use (10 atoms): 9 s on 4 vCPUs (AMD EPYC).", "The learned potential PET-OMat, screening and relaxations of candidate slabs, 3 runs (at most 128 atoms): from 2.9 min (1 face) to 10 min (7 faces) on 16 vCPUs (AMD EPYC), summing to 18 min.", "r²SCAN single point, 8 runs: from 8 s (20 atoms, 63 k-points) to 62 s (50 atoms, 16 k-points, cell with vacuum) on 4 vCPUs (Intel Xeon), summing to 2.7 min.", "r²SCAN single point, 9 runs (cell with vacuum): from 6 s (60 atoms, 9 k-points) to 42 s (160 atoms, 6 k-points) on 16 vCPUs, summing to 3.2 min.", "r²SCAN relaxation in a fixed cell (30 atoms, 9 k-points, cell with vacuum, 4 steps): 17 s on 4 vCPUs (Intel Xeon).", "r²SCAN relaxation in a fixed cell, 9 runs (cell with vacuum): from 8 s (50 atoms, 9 k-points, 5 steps) to 7.7 min (160 atoms, 4 k-points, 23 steps) on 16 vCPUs, summing to 11 min.", "r²SCAN single point with band energies, 5 runs (cell with vacuum): from 9 s (50 atoms, 16 k-points, bands at 17 k-points) to 1.8 min (160 atoms, 6 k-points, bands at 14 k-points) on 16 vCPUs, summing to 4.0 min.", "r²SCAN single point with band energies (10 atoms, 4×4×4 k-mesh, bands at 1 k-point): 4 s on 4 vCPUs (Intel Xeon).", "HSE06 single point, 2 runs: 5 s (10 atoms, 4×4×4 k-mesh) and 14 s (30 atoms, 9 k-points, cell with vacuum) on 16 vCPUs.", "Together these used 10 vCPU-hours.", "These runs were for 5 cuts of its faces together."]}}